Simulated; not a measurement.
{"formula": "Ti3As2", "space_group": "Pnma", "property": "Bader charges", "method": {"name": "r²SCAN, with Bader's analysis of the density", "program": "our DFT code", "known_error": "In our tests on over 100 crystals, our DFT code's and VASP's mean charges of an element differed by 0.01 e in the median, and by about 0.3 e at most, in perchlorates, where our DFT code's match a calculation with all the electrons."}, "notes": ["Sites are numbered by element in the order of the structure's list, and are given only where an element's atoms differ by 0.05 e or more.", "A Bader charge is not an oxidation state: in a salt it's usually smaller, and in an alloy it also counts how the atoms share the space.", "Our own script averages the atoms' charges, and gives any maximum of the density on a bond between two like atoms of a non-metal or metalloid to those atoms.", "Electrons between the atoms, as in an electride, count as an atom's unless the density has a maximum there."], "caution": "The crystal's structure or ground state is in some doubt; see the notes after the results.", "values": {"mean_charges_e": {"Ti": 1.17, "As": -1.75}, "charges_of_unlike_sites_e": {"Ti1": 1.25, "Ti2": 1.13, "Ti3": 1.12, "As1": -1.78, "As2": -1.71}, "mean_basin_volumes_Å3": {"Ti": 11.8, "As": 23.7}}, "structure": {"cell": {"a": 9.936, "b": 3.564, "c": 9.349}, "sites": [["Ti", "4c", 0.042, 0.25, 0.1239], ["Ti", "4c", 0.2156, 0.25, 0.7944], ["Ti", "4c", 0.3709, 0.25, 0.0713], ["As", "4c", 0.3062, 0.25, 0.4997], ["As", "4c", 0.4731, 0.25, 0.8226]], "relaxed_in": "r²SCAN", "starting_structure": "a calculated one from the Alexandria database"}, "ground_state": {"method": "r²SCAN", "program": "our DFT code", "energy_above_hull_meV_per_atom": 0, "magnetic_order": "antiferromagnetic"}, "notes_on_the_results": {"notes": ["The remaining notes are on the crystal's structure and ground state.", "Only some starts reach its moments, and DFT often gives such a metal moments that the real one lacks, so this one's may not be real."]}, "run_times": {"this_property": ["Our DFT code, r²SCAN single point with Bader charges (20 atoms, 264 k-points, spin-polarised): 2.2 min on 16 vCPUs (AMD EPYC)."]}}